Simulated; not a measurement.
{"formula": "Sr6NiRu2O12", "space_group": "C2/m", "property": "infrared spectrum", "method": {"name": "r²SCAN+U (U = 2.4 eV on Ni), from the harmonic vibrations at Γ and the Born charges, with those charges from Berry phases, and with the electronic permittivity in HSE06", "program": "dft", "known_error": "In our tests of r²SCAN on 200 measured infrared and Raman lines of 41 crystals, half of the frequencies were within 1.6% and nine in ten within 7%, soft ones worst, but no intensity was compared with a measurement; none of those tests was on a magnet."}, "notes": ["In our tests HSE06's electronic permittivity was 5% below the measured one in MnO, and 7 to 25% below PBEsol+U's in four oxides.", "By symmetry, the optical modes are 17Ag + 10Bg, seen in Raman spectra alone; and 13Au + 20Bu, seen in infrared spectra alone.", "Only a few kinds of bond are examined in naming a mode's motion, so it may also stretch others.", "The lines are at their harmonic, transverse frequencies. Stability away from Γ wasn't calculated. Intensities are areas, averaged over directions and for a mole of the formula as it's written. A relative one has the largest as 100, and is null where symmetry forbids the line. Brackets give the direction of the field that is absorbed. Only the main shares of the kinetic energy are given.", "The remaining notes are on the crystal's structure and ground state.", "r²SCAN+U can choose the wrong magnetic order, or give one to a crystal that really has none."], "caution": "Some of these results are doubtful; see the notes after them.", "values": {"infrared_active_lines": 33, "strongest_line_cm-1": 637, "its_intensity_km_per_mol": 4264, "total_intensity_km_per_mol": 20949, "highest_polar_longitudinal_frequency_cm-1": 790, "lines": [{"frequency_cm-1": 82, "symmetry": "Bu (⊥ b)", "relative_intensity": 0, "raman_active": false, "kinetic_energy": "Sr 55%, O 35%"}, {"frequency_cm-1": 89, "symmetry": "Bg", "relative_intensity": null, "raman_active": true, "kinetic_energy": "Sr 83%, O 17%"}, {"frequency_cm-1": 101, "symmetry": "Au (∥ b)", "relative_intensity": 4, "raman_active": false, "kinetic_energy": "Sr 70%, O 21%"}, {"frequency_cm-1": 103, "symmetry": "Ag", "relative_intensity": null, "raman_active": true, "kinetic_energy": "Sr 73%, O 17%"}, {"frequency_cm-1": 112, "symmetry": "Ag", "relative_intensity": null, "raman_active": true, "kinetic_energy": "Sr 90%"}, {"frequency_cm-1": 113, "symmetry": "Au (∥ b)", "relative_intensity": 0, "raman_active": false, "kinetic_energy": "Sr 66%, O 32%"}, {"frequency_cm-1": 114, "symmetry": "Bg", "relative_intensity": null, "raman_active": true, "kinetic_energy": "Sr 78%, O 15%"}, {"frequency_cm-1": 117, "symmetry": "Ag", "relative_intensity": null, "raman_active": true, "kinetic_energy": "Sr 97%"}, {"frequency_cm-1": 117, "symmetry": "Bg", "relative_intensity": null, "raman_active": true, "kinetic_energy": "Sr 94%"}, {"frequency_cm-1": 122, "symmetry": "Bu (⊥ b)", "relative_intensity": 2, "raman_active": false, "kinetic_energy": "Sr 86%"}, {"frequency_cm-1": 138, "symmetry": "Au (∥ b)", "relative_intensity": 7, "raman_active": false, "kinetic_energy": "O 48%, Sr 43%"}, {"frequency_cm-1": 141, "symmetry": "Bu (⊥ b)", "relative_intensity": 10, "raman_active": false, "kinetic_energy": "Sr 68%, O 17%"}, {"frequency_cm-1": 145, "symmetry": "Bu (⊥ b)", "relative_intensity": 5, "raman_active": false, "kinetic_energy": "Sr 65%, O 23%"}, {"frequency_cm-1": 147, "symmetry": "Ag", "relative_intensity": null, "raman_active": true, "kinetic_energy": "Sr 86%"}, {"frequency_cm-1": 152, "symmetry": "Au (∥ b)", "relative_intensity": 0, "raman_active": false, "kinetic_energy": "O 62%, Sr 34%"}, {"frequency_cm-1": 154, "symmetry": "Bu (⊥ b)", "relative_intensity": 4, "raman_active": false, "kinetic_energy": "Sr 90%"}, {"frequency_cm-1": 157, "symmetry": "Ag", "relative_intensity": null, "raman_active": true, "kinetic_energy": "Sr 95%"}, {"frequency_cm-1": 158, "symmetry": "Au (∥ b)", "relative_intensity": 11, "raman_active": false, "kinetic_energy": "O 64%, Sr 23%"}, {"frequency_cm-1": 173, "symmetry": "Bu (⊥ b)", "relative_intensity": 6, "raman_active": false, "kinetic_energy": "Sr 60%, O 29%"}, {"frequency_cm-1": 175, "symmetry": "Bg", "relative_intensity": null, "raman_active": true, "kinetic_energy": "O 69%, Sr 31%"}, {"frequency_cm-1": 187, "symmetry": "Ag", "relative_intensity": null, "raman_active": true, "kinetic_energy": "O 45%, Sr 37%, Ru 18%"}, {"frequency_cm-1": 199, "symmetry": "Bu (⊥ b)", "relative_intensity": 9, "raman_active": false, "kinetic_energy": "Sr 41%, O 32%, Ru 22%"}, {"frequency_cm-1": 201, "symmetry": "Ag", "relative_intensity": null, "raman_active": true, "kinetic_energy": "Sr 98%"}, {"frequency_cm-1": 202, "symmetry": "Bg", "relative_intensity": null, "raman_active": true, "kinetic_energy": "O 62%, Ru 28%"}, {"frequency_cm-1": 225, "symmetry": "Bu (⊥ b)", "relative_intensity": 0, "raman_active": false, "kinetic_energy": "Ni 70%"}, {"frequency_cm-1": 226, "symmetry": "Au (∥ b)", "relative_intensity": 4, "raman_active": false, "kinetic_energy": "O 68%, Ru 16%"}, {"frequency_cm-1": 227, "symmetry": "Ag", "relative_intensity": null, "raman_active": true, "kinetic_energy": "O 52%, Ru 36%"}, {"frequency_cm-1": 240, "symmetry": "Bg", "relative_intensity": null, "raman_active": true, "kinetic_energy": "O 99%"}, {"frequency_cm-1": 244, "symmetry": "Ag", "relative_intensity": null, "raman_active": true, "kinetic_energy": "O 66%, Ru 30%"}, {"frequency_cm-1": 244, "symmetry": "Bu (⊥ b)", "relative_intensity": 2, "raman_active": false, "kinetic_energy": "O 47%, Ni 35%"}, {"frequency_cm-1": 255, "symmetry": "Bg", "relative_intensity": null, "raman_active": true, "kinetic_energy": "O 85%"}, {"frequency_cm-1": 257, "symmetry": "Au (∥ b)", "relative_intensity": 19, "raman_active": false, "kinetic_energy": "O 57%, Ni 42%"}, {"frequency_cm-1": 258, "symmetry": "Bu (⊥ b)", "relative_intensity": 19, "raman_active": false, "kinetic_energy": "O 76%, Ni 18%"}, {"frequency_cm-1": 268, "symmetry": "Ag", "relative_intensity": null, "raman_active": true, "kinetic_energy": "O 83%, Ru 16%"}, {"frequency_cm-1": 308, "symmetry": "Au (∥ b)", "relative_intensity": 7, "raman_active": false, "kinetic_energy": "O 69%, Ni 25%"}, {"frequency_cm-1": 310, "symmetry": "Bu (⊥ b)", "relative_intensity": 16, "raman_active": false, "kinetic_energy": "O 71%, Ni 27%"}, {"frequency_cm-1": 326, "symmetry": "Au (∥ b)", "relative_intensity": 0, "raman_active": false, "kinetic_energy": "O 100%"}, {"frequency_cm-1": 334, "symmetry": "Ag", "relative_intensity": null, "raman_active": true, "kinetic_energy": "O 68%, Ru 30%"}, {"frequency_cm-1": 358, "symmetry": "Bg", "relative_intensity": null, "raman_active": true, "kinetic_energy": "O 72%, Ru 26%"}, {"frequency_cm-1": 363, "symmetry": "Bg", "relative_intensity": null, "raman_active": true, "kinetic_energy": "O 84%"}, {"frequency_cm-1": 367, "symmetry": "Au (∥ b)", "relative_intensity": 14, "raman_active": false, "kinetic_energy": "O 86%"}, {"frequency_cm-1": 374, "symmetry": "Bu (⊥ b)", "relative_intensity": 19, "raman_active": false, "kinetic_energy": "O 74%, Ru 23%"}, {"frequency_cm-1": 374, "symmetry": "Au (∥ b)", "relative_intensity": 14, "raman_active": false, "kinetic_energy": "O 83%"}, {"frequency_cm-1": 387, "symmetry": "Bu (⊥ b)", "relative_intensity": 15, "raman_active": false, "kinetic_energy": "O 92%"}, {"frequency_cm-1": 394, "symmetry": "Bu (⊥ b)", "relative_intensity": 43, "raman_active": false, "kinetic_energy": "O 76%, Ru 19%"}, {"frequency_cm-1": 397, "symmetry": "Ag", "relative_intensity": null, "raman_active": true, "kinetic_energy": "O 91%"}, {"frequency_cm-1": 410, "symmetry": "Bu (⊥ b)", "relative_intensity": 10, "raman_active": false, "kinetic_energy": "O 94%"}, {"frequency_cm-1": 427, "symmetry": "Ag", "relative_intensity": null, "raman_active": true, "kinetic_energy": "O 87%"}, {"frequency_cm-1": 448, "symmetry": "Ag", "relative_intensity": null, "raman_active": true, "kinetic_energy": "O 98%"}, {"frequency_cm-1": 459, "symmetry": "Bu (⊥ b)", "relative_intensity": 13, "raman_active": false, "kinetic_energy": "O 96%", "motion": "stretches Ni–O"}, {"frequency_cm-1": 490, "symmetry": "Bu (⊥ b)", "relative_intensity": 42, "raman_active": false, "kinetic_energy": "O 92%", "motion": "stretches Ru–O"}, {"frequency_cm-1": 516, "symmetry": "Ag", "relative_intensity": null, "raman_active": true, "kinetic_energy": "O 88%", "motion": "stretches Ru–O"}, {"frequency_cm-1": 519, "symmetry": "Bu (⊥ b)", "relative_intensity": 8, "raman_active": false, "kinetic_energy": "O 98%", "motion": "stretches Ru–O"}, {"frequency_cm-1": 562, "symmetry": "Ag", "relative_intensity": null, "raman_active": true, "kinetic_energy": "O 99%", "motion": "stretches Ru–O"}, {"frequency_cm-1": 637, "symmetry": "Au (∥ b)", "relative_intensity": 100, "raman_active": false, "kinetic_energy": "O 92%", "motion": "stretches Ru–O"}, {"frequency_cm-1": 655, "symmetry": "Bg", "relative_intensity": null, "raman_active": true, "kinetic_energy": "O 90%", "motion": "stretches Ru–O and Ni–O"}, {"frequency_cm-1": 658, "symmetry": "Bu (⊥ b)", "relative_intensity": 84, "raman_active": false, "kinetic_energy": "O 89%", "motion": "stretches Ru–O"}, {"frequency_cm-1": 698, "symmetry": "Au (∥ b)", "relative_intensity": 2, "raman_active": false, "kinetic_energy": "O 98%", "motion": "stretches Ru–O"}, {"frequency_cm-1": 773, "symmetry": "Ag", "relative_intensity": null, "raman_active": true, "kinetic_energy": "O 93%", "motion": "stretches Ru–O and Ni–O"}, {"frequency_cm-1": 788, "symmetry": "Bu (⊥ b)", "relative_intensity": 0, "raman_active": false, "kinetic_energy": "O 99%", "motion": "stretches Ru–O"}]}, "structure": {"cell": {"a": 16.538, "b": 5.517, "c": 6.882, "beta": 113.59}, "sites": [["Sr", "4i", 0.112, 0, 0.7089], ["Sr", "4i", 0.2075, 0, 0.2907], ["Sr", "4i", 0.4516, 0, 0.7127], ["Ni", "2a", 0, 0, 0], ["Ru", "4i", 0.3339, 0, 0.0009], ["O", "4e", 0.25, 0.25, 0], ["O", "4i", 0.0561, 0, 0.3305], ["O", "4i", 0.2805, 0, 0.683], ["O", "4i", 0.3855, 0, 0.3162], ["O", "8j", 0.0859, 0.2581, 0.0001]], "relaxed_in": "r²SCAN+U (U = 2.4 eV on Ni)", "starting_structure": "a guess, made by putting other elements into another crystal's structure, and relaxing or resizing it with learned potentials"}, "ground_state": {"method": "r²SCAN+U", "program": "dft", "energy_above_hull_meV_per_atom": 0, "magnetic_order": "antiferromagnetic"}, "notes_on_the_results": {"notes": ["The second strongest line, at 658 cm⁻¹, is 84% as strong as the strongest, so a small error could make them change places.", "The Born charges, as means over directions and each element's atoms, are 2.52 for Sr, 2.32 for Ni, 6.13 for Ru and −2.47 for O. A line's dipole needn't follow from the mean Born charges, since their principal values run from 1.98 to 3.07 for Sr, from 1.81 to 2.68 for Ni, from 4.91 to 7.04 for Ru and from −5.78 to −1.10 for O.", "The remaining notes are on the crystal's structure and ground state.", "The crystal has moments on Ru, which has no U, and in our tests on such compounds the gap in r²SCAN+U was typically a third of HSE06's.", "The ground state leaves out spin–orbit coupling, which is strong on Ru, and can change or remove the moments, and with them the order and any gap."]}, "run_times": {"this_property": ["r²SCAN+U finite-difference Γ-point phonons with their ground state (42 atoms, 36 k-points, spin-polarised): 18 min on 16 vCPUs (AMD EPYC).", "r²SCAN+U single point with Berry-phase polarisation, 40 runs (42 atoms, 7×7×7 k-mesh, spin-polarised): 2.8 to 24 min each on 16 vCPUs, summing to 9.3 h.", "HSE06 single point (42 atoms, 24 k-points, spin-polarised): 3.2 min on 16 vCPUs (Intel Xeon).", "HSE06 DFPT permittivity and Born charges with their ground state (42 atoms, 24 k-points, further k-points of its own for the field's response, spin-polarised): 56 min on 32 vCPUs (Intel Xeon).", "Together these used 185 vCPU-hours."]}}